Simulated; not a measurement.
{"formula": "La3Pd9PtB2", "space_group": "P-3m1", "property": "Bader charges", "method": {"name": "r²SCAN, with Bader's analysis of the density", "program": "our DFT code", "known_error": "In our tests on over 100 crystals, our DFT code's and VASP's mean charges of an element differed by 0.01 e in the median, and by about 0.3 e at most, in perchlorates, where our DFT code's match a calculation with all the electrons."}, "notes": ["Sites are numbered by element in the order of the structure's list, and are given only where an element's atoms differ by 0.05 e or more.", "A Bader charge is not an oxidation state: in a salt it's usually smaller, and in an alloy it also counts how the atoms share the space.", "Our own script averages the atoms' charges, and gives any maximum of the density on a bond between two like atoms of a non-metal or metalloid to those atoms.", "Electrons between the atoms, as in an electride, count as an atom's unless the density has a maximum there.", "The values leave out spin–orbit coupling."], "values": {"mean_charges_e": {"La": 1.62, "Pd": -0.46, "Pt": -0.9, "B": 0.1}, "charges_of_unlike_sites_e": {"La1": 1.54, "La2": 1.66, "Pd1": -0.35, "Pd2": -0.52}, "mean_basin_volumes_Å3": {"La": 20.8, "Pd": 19.3, "Pt": 23.1, "B": 6.8}}, "structure": {"cell": {"a": 5.744, "c": 9.538}, "sites": [["La", "1a", 0, 0, 0], ["La", "2d", "1/3", "2/3", 0.3933], ["Pd", "3e", 0.5, 0, 0], ["Pd", "6i", 0.1657, 0.8343, 0.7256], ["Pt", "1b", 0, 0, 0.5], ["B", "2d", "1/3", "2/3", 0.8545]], "relaxed_in": "r²SCAN", "starting_structure": "a calculated one from the Alexandria database"}, "ground_state": {"method": "r²SCAN", "program": "our DFT code", "energy_above_hull_meV_per_atom": 82, "magnetic_order": "none"}, "run_times": {"this_property": ["Our DFT code, r²SCAN single point with Bader charges (15 atoms, 450 k-points): 37 s on 16 vCPUs (Intel Xeon)."]}}